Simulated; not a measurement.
{"formula": "LaAu4Al", "space_group": "Cmmm", "property": "Mössbauer parameters", "of": {"nucleus": "197Au"}, "method": {"name": "r²SCAN", "program": "dft", "known_error": "Those of linear gold(I) were 11 to 38% too small, and those of square-planar gold(III) up to 1.9 mm/s off, most of all where the measured one is near zero."}, "notes": ["Spin–orbit coupling is left out, which can move the gradients at and beside Au. In our tests it moved some heavy elements' by next to nothing, and Bi's in Bi₂Se₃ by over half.", "The line was fitted to shifts from −1.47 to +2.45 mm/s, so one outside that range may be further off."], "values": {"sites": {"Au1": {"isomer_shift_mm_per_s": null, "quadrupole_splitting_mm_per_s": 1.95, "Vzz_1e21_V_per_m2": 18.1, "asymmetry": 0.32, "Vzz_axis": "at 68° to its shortest bond (to Al)"}, "Au2": {"isomer_shift_mm_per_s": null, "quadrupole_splitting_mm_per_s": -1.41, "Vzz_1e21_V_per_m2": -12.9, "asymmetry": 0.43, "Vzz_axis": "along c"}}}, "structure": {"cell": {"a": 5.902, "b": 9.142, "c": 4.543}, "sites": [["La", "2a", 0, 0, 0], ["Au", "4f", 0.25, 0.25, 0.5], ["Au", "4i", 0, 0.3451, 0], ["Al", "2c", 0.5, 0, 0.5]], "relaxed_in": "r²SCAN", "starting_structure": "a guess, made by putting other elements into another crystal's structure, and relaxing or resizing it with learned potentials"}, "ground_state": {"method": "r²SCAN", "program": "dft", "energy_above_hull_meV_per_atom": 34, "magnetic_order": "none"}, "notes_on_the_results": {"notes": ["The parameters are for atoms at rest. Velocities are for the γ ray of 77.3 keV. The splitting has the sign of eQVzz, for the ground level's tabulated quadrupole moment Q of +547 mb (Stone, IAEA, INDC(NDS)-0833, 2021). A site's number counts its element's sites in the structure's order.", "At Au1 the isomer shift comes out as +2.37 mm/s.", "At Au2 the isomer shift comes out as +3.04 mm/s.", "By Löwdin's projections in the DFT code, Au1's d orbitals hold 9.68 electrons, and dxy + dx²−y² − (dxz + dyz)/2 − dz² is −0.02, with z along the axis of Vzz; Au2's d orbitals hold 9.63 electrons, and dxy + dx²−y² − (dxz + dyz)/2 − dz² is +0.03, with z along the axis of Vzz. These counts move charge from anions to cations, so they compare only between sites with like neighbours, and to about 0.03 electron. A positive imbalance makes Vzz more positive, but uneven p orbitals, which aren't counted, often outweigh it.", "The isomer shift is against a source in Pt, from the density at the nucleus by a straight line that is fitted to the measured shifts of 12 sites. It misses those by nearly a fifth of their range, so the shift isn't given as a value."]}, "run_times": {"this_property": ["r²SCAN single point with electric field gradients (6 atoms, 3,120 k-points): 66 s on 4 vCPUs (Intel Xeon).", "r²SCAN single point with electric field gradients on a coarser k-mesh as a check (6 atoms, 1,536 k-points): 28 s on 4 vCPUs (Intel Xeon).", "r²SCAN single point (6 atoms, 756 k-points): 25 s on 4 vCPUs (AMD EPYC).", "Together these used 7.9 vCPU-minutes."]}}